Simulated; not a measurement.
{"formula": "Cd2Mn3O8", "space_group": "C2/m", "property": "magnetic ground state among collinear orders", "method": {"name": "r²SCAN+U (U = 1.7 eV on Mn)", "program": "dft", "known_error": "On oxides and halides with a U in our tests, it told rightly whether a magnet has a net moment or is an antiferromagnet in 158 of 184, missed measured ordered moments by 0.3 μB on average, and gave an order to 10 of 11 that really have none. Its competing phases and elements may have used one too. Put on one zero, their energies agreed within 0.13 meV per atom in nine of ten, but about one magnetic run in fifty ended in another state."}, "notes": ["The moments are spins alone, and a site's is that within a sphere whose radius is about 0.4 of its atom's shortest bond.", "A label such as Mn1 counts that element's sites, in the structure's order.", "In our tests on oxides, the gap in r²SCAN with a U missed measured ones by 0.5 eV on average, and was about as often too wide as too narrow."], "caution": "Some of these results are doubtful; see the notes after them.", "structure": {"cell": {"a": 10.789, "b": 5.817, "c": 4.944, "beta": 109.08}, "sites": [["Cd", "4i", 0.2789, 0, 0.8394], ["Mn", "2a", 0, 0, 0], ["Mn", "4h", 0, 0.2585, 0.5], ["O", "4i", 0.0973, 0, 0.4013], ["O", "4i", 0.3966, 0, 0.5483], ["O", "8j", 0.1027, 0.2225, 0.8891]], "relaxed_in": "r²SCAN+U (U = 1.7 eV on Mn)", "starting_structure": "a measured one from the Crystallography Open Database"}, "values": {"magnetic_order": "ferromagnetic", "kind_of_order_is_decided_in_this_method": false, "net_moment_μB_per_formula_unit": 9.0, "magnetisation_T": 0.72, "site_moments_μB": {"Mn1": 2.67, "Mn2": 2.6, "O1": -0.05}, "list_of_orders": [{"order": "parallel spins", "energy_meV_per_magnetic_atom": 0}, {"order": "spins opposed in none of the Mn2–Mn2 pairs at 2.81 Å, none of the Mn1–Mn2 pairs at 2.89 Å, all at 5.34 Å and all of the Mn2–Mn2 pairs at 5.40 Å", "energy_meV_per_magnetic_atom": 0.3}, {"order": "spins opposed in all of the Mn2–Mn2 pairs at 2.81 Å, none of the Mn1–Mn2 pairs at 2.89 Å, half at 5.34 Å and half of the Mn2–Mn2 pairs at 5.40 Å", "energy_meV_per_magnetic_atom": 4.6}]}, "ground_state": {"method": "r²SCAN+U", "program": "dft", "energy_above_hull_meV_per_atom": 0}, "notes_on_the_results": {"notes": ["By their coarse meshes of k-points, the list's energies can be several meV off.", "The magnetic order is undecided, since the lowest states are too close to rank with confidence. One of them has opposed spins and no net moment, and the values are for another.", "This is the lowest state found from 14 collinear starts. The list's distances and energies, per Mn, are from rougher runs with fewer k-points, on the structure relaxed from parallel spins. With the full k-points, and relaxed only where that promised a gain, the best other state lies 0.3 meV per Mn higher. The gap depends on the order: in r²SCAN+U and on the same k-points, another state, with opposed spins and no net moment, has a gap that is 0.27 eV wider. The list leaves out further states, from +7.8 up."]}}